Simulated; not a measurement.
{"formula": "Co7NiSi16", "space_group": "Fm-3m", "property": "core-level shift in X-ray photoemission", "of": {"line": "Co 2p", "reference": "CoTe₂, in space group 164"}, "method": {"name": "r²SCAN without spin–orbit coupling, with a core electron lifted to the Fermi level on one atom in a supercell of 96 atoms, and the valence electrons relaxed (ΔSCF). Our own script subtracts the reference crystal's result", "program": "VASP 6.6.1", "known_error": "In our tests on 43 lines of metals it missed the measured shifts by 0.3 eV on average, and Pd's and Pt's in intermetallics were about 0.6 too high."}, "notes": ["The sites of Co are numbered as the structure lists them, and a value without a site is the mean over its atoms.", "A positive shift is a higher binding energy than the reference's. The initial-state part is from the level's depth in the ground state, and the screening part is positive where the hole is screened less well than in the reference. Satellites, vibrations and surfaces are left out.", "The level's depth is from the crystal's own cell, and the screening part from two runs of the supercell with the same settings, with the hole and without. There the hole's atom is a species of its own, and the others may have softer PAW files.", "The reference was calculated at its structure as relaxed in r²SCAN+rVV10."], "values": {"binding_energy_from_the_fermi_level_eV": 778.56, "binding_energy_shift_eV": 0.5, "initial_state_part_eV": 0.35, "screening_part_eV": 0.14, "binding_energy_from_the_fermi_level_by_site_eV": {"Co1": 778.53, "Co2": 778.56}, "binding_energy_shift_by_site_eV": {"Co1": 0.47, "Co2": 0.5}, "initial_state_part_by_site_eV": {"Co1": 0.33, "Co2": 0.36}, "screening_part_by_site_eV": {"Co1": 0.14, "Co2": 0.15}, "counted_from": "the Fermi level", "reference_counted_from": "the Fermi level"}, "structure": {"cell": {"a": 10.639}, "sites": [["Co", "4a", 0, 0, 0], ["Co", "24d", 0, 0.25, 0.25], ["Ni", "4b", 0.5, 0.5, 0.5], ["Si", "32f", 0.1248, 0.1248, 0.1248], ["Si", "32f", 0.3737, 0.3737, 0.3737]], "relaxed_in": "r²SCAN", "starting_structure": "an ordered model of a disordered alloy, made by putting other elements into a structure from the Materials Project or the Crystallography Open Database and relaxing it with the learned potential PET-OMat"}, "ground_state": {"method": "r²SCAN", "program": "our DFT code", "energy_above_hull_meV_per_atom": 0, "magnetic_order": "none"}, "run_times": {"this_property": ["VASP, r²SCAN ground state with its core levels, 2 runs: 1.9 min (3 atoms, 3,600 k-points) and 4.7 min (24 atoms, 7×7×7 k-mesh) on 16 vCPUs (AMD EPYC).", "VASP, r²SCAN ΔSCF core-level binding energy from a ground state and a core-hole run, 3 runs: from 17 min to 27 min (both of those: 96 atoms, 3×3×3 k-mesh) on 16 vCPUs (AMD EPYC), summing to 62 min.", "Together these used 18 vCPU-hours.", "Its runs, timed or not, include those on its reference."]}}